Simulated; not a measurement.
{"formula": "MnCl6F2", "space_group": "C2/m", "property": "magnetic ordering temperature, exchange couplings and magnons", "method": {"name": "r²SCAN linear response, with a classical Monte Carlo", "program": "The DFT code and UppASD 6.0.2"}, "notes": ["These values belong to the calculated collinear order, which may well not be the real one, and another order would have others.", "The spins are turned slightly, with all the electrons free to relax, and the energy is mapped on E = −Σ J e·e over pairs of unit vectors, so a positive J favours parallel spins.", "The Curie–Weiss temperature is much rougher than an ordering temperature, and can have the wrong sign where couplings compete.", "A coupling's neighbours are the number of such pairs that an atom of its first site has, on average.", "The remaining notes are on the crystal's structure and ground state.", "Without a U, r²SCAN+rVV10 can turn an insulating oxide or halide with moments into a metal.", "r²SCAN+rVV10 can give a metal moments that are too large, or that the real one lacks, and can choose the wrong order."], "caution": "Some of these results are doubtful; see the notes after them.", "structure": {"cell": {"a": 8.298, "b": 15.589, "c": 3.197, "beta": 111.04}, "sites": [["Mn", "2a", 0, 0, 0], ["Cl", "4g", 0, 0.1456, 0], ["Cl", "8j", 0.1296, 0.3469, 0.6268], ["F", "4i", 0.1568, 0, 0.7086]], "relaxed_in": "r²SCAN+rVV10", "starting_structure": "a calculated one from the Alexandria database"}, "values": {"curie_temperature_K": 48, "mean_field_temperature_K": 169, "curie_weiss_temperature_K": 169, "model_keeps_the_order": true, "magnon_bandwidth_meV": 42, "spin_wave_stiffness_meV_Å2": 26, "exchange_stiffness_pJ_per_m": 0.2, "mean_spins_with_what_they_induce_μB": {"Mn": 3.77}, "chief_couplings": [{"pair": "Mn–Mn", "distance_Å": 3.2, "neighbours": 2, "J_meV": 18.8}, {"pair": "Mn–Mn", "distance_Å": 6.39, "neighbours": 2, "J_meV": 1.6}, {"pair": "Mn–Mn", "distance_Å": 8.46, "neighbours": 2, "J_meV": 0.18}, {"pair": "Mn–Mn", "distance_Å": 8.87, "neighbours": 4, "J_meV": 0.03}, {"pair": "Mn–Mn", "distance_Å": 9.59, "neighbours": 2, "J_meV": 0.35}]}, "ground_state": {"method": "r²SCAN+rVV10", "program": "dft", "energy_above_hull_meV_per_atom": 106, "magnetic_order": "ferromagnetic", "kind_of_order_is_decided_in_this_method": false}, "notes_on_the_results": {"notes": ["An oxide or a halide without a gap is often a false metal, whose couplings can be far from the real crystal's.", "In this calculation it is a metal.", "All of one atom's couplings add up to: Mn +43.7 meV. The model fades them out between 12 and 24 Å, and each sum is of the faded ones, though the chief couplings are given whole.", "In the model this order is stable against every small turn, so no spiral, canting or other order lies lower.", "In one direction its order has next to no stiffness, since its layers or chains are hardly coupled or since couplings cancel, and a lone layer or chain of such spins never quite orders. So the Monte Carlo's figure is only an estimate: the temperature at which the order spreads across the finite sample that was simulated, or across one of its layers. Whether and where the real crystal orders would depend on its anisotropy and on quantum fluctuations, which are left out.", "The magnons are from linear spin-wave theory without anisotropy. Their stiffness is the geometric mean of three principal values that run from 3.1 to 200 meV Å². The higher magnons would be broadened by the electrons' spin flips.", "The response is on a k-mesh of 576 points, with a smearing of 0.1 eV.", "A metal's distant couplings converge slowly. In our test on 142 metals of up to 16 atoms, by the force theorem, a k-mesh 1.5 times as fine, with the couplings faded out by 36 Å, changed the mean-field temperature by a median 1%. It changed those stiffnesses and magnon speeds that we would give as values by a median 3%, and one in ten by over 14%, and it reversed the order's stability against small turns in 9 of the metals.", "The remaining notes are on the crystal's structure and ground state.", "The crystal's relaxation began in space group P-1 with 9 atoms in the primitive cell, and ended within 0.03 Å of the higher symmetry of space group C2/m.", "The magnetic order is undecided, since the lowest states are too close to rank with confidence."]}, "run_times": {"this_property": ["r²SCAN single point (9 atoms, 84 k-points, spin-polarised, light settings): 17 s on 4 vCPUs (Intel Xeon).", "r²SCAN single point with exchange couplings (9 atoms, 576 k-points, spin-polarised): 16 min on 8 vCPUs (Intel Xeon).", "UppASD, classical Heisenberg Monte Carlo temperature scan with the model's ground state and spin waves (1 spin and 154 couplings per cell, supercells of some thousands of spins): 3.1 min on 2 vCPUs (AMD EPYC).", "Together these used 2.2 vCPU-hours."]}}